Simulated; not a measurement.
{"molecule": "Ir(cod)", "what": "The cross section and rate for the ionisation of (1,5-cyclooctadiene)iridium by electrons, with its polarisability, in the gas", "formula": "C8H12Ir", "ligands": {"cod": "1,5-cyclooctadiene"}, "about": "Each species is calculated as one molecule in vacuum, in its lowest form found. Molecules are chosen to fill series, and some have never been made.", "series": ["The ions of M(cod), in the gas", "The ions of IrL (L neutral), in the gas"], "method": {"structure": "The lowest form found of the neutral, a doublet, from starts that the learned potential OrbMol-v2 proposed. It was relaxed in ωB97X-D3(BJ), in PySCF.", "cross_section": "The binary-encounter-Bethe (BEB) model of Kim and Rudd (Phys. Rev. A 50, 3954), a formula with no fitted constant, on the binding and kinetic energies of Hartree–Fock orbitals from PySCF 2.15.1. Those are in def2-TZVP. The level with the largest share (93%) of the orbital that ωB97X-D3(BJ)'s ion lacks is moved to ωB97M-V's vertical ionisation energy, as is any that lies above that, and the others keep Hartree–Fock's energies, which are often too deep. The rates depend strongly on those levels, so they're rougher than the peak. It's the total over all the ions that a collision gives, but leaves out excitation followed by autoionisation. Orbitals of like energies are listed together. Atoms beyond Ne have that basis uncontracted, and SBKJC core potentials, after Huo and Kim (Chem. Phys. Lett. 319, 576). Ionisation from those cores is left out.", "on_G₀W₀'s_levels": "The same sum, on ωB97X-D3(BJ)'s orbitals in that basis, with their binding energies from PySCF's G₀W₀ (density-fitted, by analytic continuation), and with no level moved. Each estimates a band of the photoelectron spectrum, without spin–orbit coupling, though beyond about 20 eV a real band often breaks up into satellites. Levels that DFT puts deeper than 40 eV only keep DFT's energies, and are marked so. A level's make-up is Löwdin's, in the free atoms' orbitals. Each spin has levels of its own, which only roughly stand for the ion's multiplets.", "dipole_and_polarisability": "ωB97M-V without its VV10 term, in PySCF, with all electrons in x2c-TZVPPall and diffuse functions. The polarisability is the electronic part alone, from the dipole in small static fields."}, "checks_against_measurements": ["On 1 measured peak cross section of a transition metal's compound, BEB on Hartree–Fock's levels is off by 0.30 Å² (2.0%), but that is too few to judge. BEB on G₀W₀'s levels is off by 9.7%.", "The rates, and the cross sections away from the peak, aren't checked.", "On 23 measured first photoelectron bands of transition metals' compounds (mostly closed shells), G₀W₀ is off by a mean of 0.25 eV (2.6%) and at most 0.7 eV, which passes the limit of 5% that was set beforehand. Their deeper levels aren't checked.", "On 16 measured polarisabilities (of hydrides, halides, three metallocenes and OsO4), ωB97M-V is off by a mean of 0.31 Å³ (3.6%), which passes the limit of 6% that was set beforehand, as do its trends. It had no case like this one, so this counts as unchecked."], "vertical_ionisation_energy_eV": {"ωB97M-V": 5.9, "PBE0-D3(BJ)": 5.88, "r²SCAN-D4": 5.88, "B2GP-PLYP-D3(BJ)": 5.87}, "Hartree–Fock_orbitals_[binding_eV,kinetic_eV,electrons]": [[6.5, 37.5, 1, "moved to the ionisation energy"], [8.5, 45.5, 1], [8.6, 55.2, 1], [9.0, 46.9, 1], [9.3, 54.2, 2], [10.0, 52.8, 3], [10.3, 36.2, 1], [10.6, 37.0, 1], [10.8, 42.6, 1], [10.9, 33.0, 1], [12.3, 34.8, 4], [13.1, 30.5, 2], [13.2, 34.5, 1], [13.5, 37.3, 1], [13.8, 32.1, 4], [15.4, 34.3, 2], [15.6, 27.4, 4], [16.8, 27.0, 4], [18.1, 27.2, 2], [18.8, 29.8, 2], [20.3, 35.1, 2], [21.8, 36.3, 2], [24.4, 37.1, 2], [25.2, 37.6, 2], [28.1, 37.7, 4], [30.1, 35.0, 2], [63.7, 59.9, 3], [65.9, 59.6, 3], [112.0, 45.5, 2], [305.3, 436.0, 16]], "BEB_cross_section_Å²": {"8 eV": 0.434, "10 eV": 1.14, "12 eV": 2.64, "15 eV": 5.64, "20 eV": 11.2, "30 eV": 19.2, "50 eV": 25.6, "70 eV": 26.8, "100 eV": 26.0, "200 eV": 20.5, "500 eV": 12.0, "1000 eV": 7.27}, "its_peak": {"eV": 72, "Å²": 26.8}, "BEB_rate_coefficient_for_Maxwellian_electrons_m³_per_s": {"kT = 2 eV": {"value": 1.7e-15, "with_the_methods'_highest_and_lowest_ionisation_energies": [1.7e-15, 1.7e-15]}, "kT = 3 eV": {"value": 9.2e-15, "with_the_methods'_highest_and_lowest_ionisation_energies": [9.2e-15, 9.2e-15]}, "kT = 5 eV": {"value": 4.6e-14, "with_the_methods'_highest_and_lowest_ionisation_energies": [4.6e-14, 4.6e-14]}, "kT = 10 eV": {"value": 2e-13, "with_the_methods'_highest_and_lowest_ionisation_energies": [2e-13, 2e-13]}}, "on_G₀W₀'s_levels": {"G₀W₀_levels_[binding_eV,kinetic_eV,electrons,make-up]": [[5.8, 42.5, 1, "46% Ir 5d, 43% C 2p"], [7.0, 54.4, 1, "89% Ir 5d"], [7.3, 55.1, 1, "89% Ir 5d"], [7.5, 55.1, 1, "87% Ir 5d"], [7.8, 55.2, 1, "87% Ir 5d"], [8.1, 49.8, 1, "65% Ir 5d, 28% C 2p"], [8.4, 49.7, 2, "69% Ir 5d, 25% C 2p"], [8.8, 48.7, 1, "70% Ir 5d, 25% C 2p"], [9.6, 38.1, 1, "68% C 2p"], [9.9, 40.2, 1, "59% C 2p, 23% H 1s"], [10.1, 33.4, 2, "76% C 2p"], [11.3, 35.6, 4, "72% C 2p, 26% H 1s"], [12.3, 31.3, 2, "58% C 2p, 39% H 1s"], [12.3, 36.7, 2, "68% C 2p"], [12.7, 32.5, 4, "70% C 2p, 22% H 1s"], [13.9, 34.5, 2, "86% C 2p"], [14.4, 28.0, 4, "68% C 2p, 26% H 1s"], [15.3, 27.7, 4, "67% C 2p, 24% H 1s"], [16.3, 29.7, 2, "52% C 2p, 29% H 1s"], [17.0, 27.6, 2, "54% C 2p, 28% H 1s"], [18.0, 36.0, 2, "45% C 2p, 29% C 2s"], [19.3, 37.2, 2, "40% C 2p, 31% C 2s"], [21.2, 38.1, 2, "46% C 2s, 31% C 2p"], [21.9, 38.3, 2, "45% C 2s, 34% C 2p"], [24.0, 38.6, 4, "63% C 2s"], [25.6, 35.5, 2, "68% C 2s"], [57.9, 60.3, 6, "98% Ir 5p", "DFT's"], [100.9, 46.6, 2, "97% Ir 5s", "DFT's"], [279.5, 435.5, 16, "99% C 1s", "DFT's"]], "BEB_cross_section_Å²": {"8 eV": 0.684, "10 eV": 2.3, "12 eV": 4.45, "15 eV": 8.5, "20 eV": 15.3, "30 eV": 24.4, "50 eV": 31.0, "70 eV": 31.9, "100 eV": 30.5, "200 eV": 23.8, "500 eV": 13.8, "1000 eV": 8.29}, "its_peak": {"eV": 68, "Å²": 32.0}, "BEB_rate_coefficient_for_Maxwellian_electrons_m³_per_s": {"kT = 2 eV": 2.8e-15, "kT = 3 eV": 1.4e-14, "kT = 5 eV": 6.5e-14, "kT = 10 eV": 2.7e-13}, "agreement": "Its first level, at 5.76 eV, is 2% below ωB97M-V's vertical ionisation energy. Its peak is 19% above that on Hartree–Fock's levels, and its rate at kT = 3 eV is 55% above theirs."}, "in_ωB97M-V": {"dipole_moment_D": 0.11, "mean_polarisability_Å³": 18.9}, "atoms_in_ωB97X-D3(BJ)_Å": "Ir 0.000 0.000 0.000; C 2.785 0.509 0.819; C 1.944 1.075 1.991; C 0.458 0.724 1.893; C -0.502 1.585 1.259; C -0.142 2.889 0.563; C 1.041 2.762 -0.430; C 1.167 1.366 -1.043; C 2.002 0.344 -0.475; H 3.162 -0.488 1.098; H 3.678 1.142 0.661; H 2.349 0.691 2.940; H 2.051 2.170 2.045; H 0.075 0.076 2.695; H -1.531 1.544 1.644; H 0.074 3.684 1.301; H -1.038 3.219 0.013; H 1.988 3.023 0.067; H 0.914 3.504 -1.234; H 1.007 1.314 -2.130; H 2.429 -0.390 -1.174", "run_times": ["ωB97X-D3(BJ) relaxations of a neutral species, with its vibrations, and its single points in four functionals and with spin–orbit coupling, and its ions at that structure, its Hartree–Fock orbitals and its dipole in small fields, in PySCF (21 atoms): 1,624 s on 16 vCPUs (AMD EPYC).", "ωB97X-D3(BJ) single points of a neutral and its cation, with the neutral's Hartree–Fock orbitals and G0W0 levels, in PySCF (21 atoms): 358 s on 16 vCPUs (AMD EPYC)."]}